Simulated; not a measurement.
{"formula": "GaS", "space_group": "P6_3/mmc", "property": "phonon spectrum", "method": {"name": "harmonic phonons by finite displacements in r²SCAN+rVV10", "program": "The DFT code for the forces and phonopy 4.13 for the interpolation, with our own scripts for the force constants and sums", "known_error": "In our tests of r²SCAN on insulators without moments, the highest optical frequency at Γ, without any longitudinal shift, was typically 1.3% from the measured one (91 crystals) and the entropy at 298 K 1.2% (62), with nine in ten within about 6 and 4%, but one soft polar mode was 30% too low."}, "notes": ["The force constants are from frozen waves at 8 distinct wavevectors, on a superlattice that is at least 12 Å across.", "The LO–TO splitting is from Born charges and ε∞ found by perturbation theory with r²SCAN.", "The sums over the modes are given whether or not the crystal survives to each temperature, and leave out anharmonicity and thermal expansion.", "An instability between the calculated wavevectors could be missed, as could a weak one to a uniform strain.", "The Debye temperature is that of a Debye spectrum with the same mean frequency, and can lie far from the usual one, which rests on the sound waves.", "The dispersion's lines are in the reciprocal axes of the conventional cell, and run from Γ up to the wave that doubles the primitive cell. A point with * is interpolated, which is least sure for the lowest branches, and can make a real mode imaginary. At ζ = 0 the longitudinal modes have their shift for that direction.", "The remaining notes are on the crystal's structure and ground state.", "The gap in r²SCAN+rVV10 is typically 20 to 30% too narrow, by our tests."], "caution": "Some of these results are doubtful; see the notes after them.", "structure": {"cell": {"a": 3.579, "c": 15.566}, "sites": [["Ga", "4f", "1/3", "2/3", 0.1717], ["S", "4f", "1/3", "2/3", 0.6029]], "relaxed_in": "r²SCAN+rVV10", "starting_structure": "a measured one from the Crystallography Open Database"}, "values": {"has_imaginary_modes": false, "highest_frequency_cm-1": 377, "optical_frequencies_at_gamma_cm-1": [23, 23, 43, 72, 72, 75, 75, 182, 189, 291, 291, 292, 292, 296, 296, 296, 296, 323, 341, 364, 366], "frequencies_at_zone_boundary_cm-1": {"A": [16, 16, 16, 16, 30, 30, 74, 74, 74, 74, 186, 186, 291, 291, 291, 291, 296, 296, 296, 296, 340, 340, 365, 365], "M": [86, 88, 89, 91, 103, 108, 117, 118, 171, 175, 223, 226, 296, 299, 301, 304, 304, 309, 312, 318, 341, 343, 376, 377], "L": [88, 88, 89, 89, 105, 105, 118, 118, 173, 173, 225, 225, 297, 297, 303, 303, 306, 306, 316, 316, 342, 342, 377, 377]}, "dispersion_cm-1": {"(ζ, 0, 0)": {"ζ = 0": [0, 0, 0, 23, 23, 43, 72, 72, 75, 75, 182, 189, 291, 291, 292, 292, 296, 296, 296, 323, 341, 359, 364, 366], "ζ = 1/8*": [24, 46, 47, 50, 69, 72, 87, 88, 103, 105, 180, 187, 292, 293, 293, 294, 298, 299, 322, 325, 343, 356, 359, 362], "ζ = 1/4*": [60, 64, 76, 77, 105, 108, 108, 109, 142, 146, 190, 193, 284, 287, 297, 298, 302, 304, 331, 339, 339, 347, 363, 368], "ζ = 3/8*": [81, 85, 86, 87, 105, 112, 116, 117, 164, 168, 211, 216, 293, 297, 298, 300, 302, 304, 318, 323, 344, 347, 373, 375], "ζ = 1/2": [86, 88, 89, 91, 103, 108, 117, 118, 171, 175, 223, 226, 296, 299, 301, 304, 304, 309, 312, 318, 341, 343, 376, 377]}, "(ζ, ζ, 0)": {"ζ = 0": [0, 0, 0, 23, 23, 43, 72, 72, 75, 75, 182, 189, 291, 291, 292, 292, 296, 296, 296, 323, 341, 359, 364, 366], "ζ = 1/6": [68, 69, 93, 95, 103, 109, 119, 120, 148, 152, 194, 196, 284, 284, 300, 302, 303, 306, 334, 338, 342, 347, 363, 366], "ζ = 1/4*": [83, 88, 92, 98, 122, 123, 140, 141, 165, 168, 210, 216, 292, 293, 306, 308, 309, 310, 328, 331, 341, 343, 366, 367], "ζ = 1/3": [86, 86, 90, 90, 136, 137, 156, 157, 166, 166, 219, 219, 297, 297, 303, 303, 315, 315, 337, 338, 340, 342, 360, 360], "ζ = 1/2": [86, 88, 89, 91, 103, 108, 117, 118, 171, 175, 223, 226, 296, 299, 301, 304, 304, 309, 312, 318, 341, 343, 376, 377]}, "(0, 0, ζ)": {"ζ = 0": [0, 0, 0, 23, 23, 43, 72, 72, 75, 75, 182, 189, 291, 291, 292, 292, 296, 296, 296, 296, 338, 341, 364, 366], "ζ = 1/8*": [4, 4, 8, 22, 22, 43, 73, 73, 75, 75, 182, 189, 291, 291, 292, 292, 296, 296, 296, 296, 338, 341, 364, 366], "ζ = 1/4*": [8, 8, 16, 21, 21, 40, 73, 73, 75, 75, 183, 188, 291, 291, 292, 292, 296, 296, 296, 296, 339, 341, 364, 366], "ζ = 3/8*": [12, 12, 19, 19, 24, 36, 73, 73, 74, 74, 184, 187, 291, 291, 291, 291, 296, 296, 296, 296, 339, 340, 365, 365], "ζ = 1/2": [16, 16, 16, 16, 30, 30, 74, 74, 74, 74, 186, 186, 291, 291, 291, 291, 296, 296, 296, 296, 340, 340, 365, 365]}}, "density_of_states": {"bin_width_cm-1": 20, "percent_of_modes": [0, 1, 2, 4, 13, 9, 5, 3, 5, 3, 4, 1, 0, 0, 13, 14, 7, 9, 8]}, "mean_frequency_cm-1": 223, "mean_frequency_by_element_cm-1": {"Ga": 177, "S": 270}, "debye_temperature_of_the_mean_frequency_K": 428, "widest_gap_cm-1": 57, "branch_groups": [{"branches": 12, "range_cm-1": [0, 226], "kinetic_energy_percent": {"Ga": 72, "S": 28}}, {"branches": 12, "range_cm-1": [283, 377], "kinetic_energy_percent": {"S": 72, "Ga": 28}}], "zero_point_energy_meV_per_atom": 41.5, "vibrational_free_energy_meV_per_atom": {"50 K": 41, "100 K": 38, "200 K": 23, "298 K": -2, "600 K": -118, "1000 K": -332}, "vibrational_entropy_J_per_K_mol_atoms": {"50 K": 2.7, "100 K": 8.7, "200 K": 19.9, "298 K": 28.3, "600 K": 44.7, "1000 K": 57.2}, "isochoric_heat_capacity_J_per_K_mol_atoms": {"50 K": 5.4, "100 K": 12.2, "200 K": 19.7, "298 K": 22.3, "600 K": 24.2, "1000 K": 24.7}, "isochoric_specific_heat_at_298_K_J_per_g_K": 0.438, "mean_on_site_force_constant_N_per_m": {"Ga": 170, "S": 153}, "rms_displacement_along_one_axis_at_298_K_Å": {"Ga": 0.1, "S": 0.098}, "rms_displacement_along_one_axis_at_0_K_Å": {"Ga": 0.044, "S": 0.05}, "rms_displacement_by_axis_at_298_K_Å": {"Ga": {"c": 0.113, "perpendicular to c": 0.092}, "S": {"c": 0.115, "perpendicular to c": 0.088}}}, "measured": ["The measured standard entropy is 28.55 J/(K·mol of atoms), at 298 K (quoted by Gutiérrez et al., ACS Applied Nano Materials, 2023).", "The measured highest Raman-active phonon that isn't an LO mode is 359 cm⁻¹, by Raman spectroscopy, on an as-grown crystal (Aitzhanov et al., Materials, 2022).", "A measured entropy includes any share of the spins and of the conduction electrons, and what expansion adds, which a value at a fixed volume leaves out.", "A measured frequency includes anharmonicity, which a harmonic one leaves out, and a mode that the measurement doesn't see can lie higher.", "Measured: Debye temperature 215 K (hexagonal).", "Measured: heat capacity 46 J/(mol K) (298.15 K).", "Measured: heat capacity 10.998 cal/(mol K) (298 K).", "Measured: highest zone-centre phonon 360.7 cm⁻¹ (β, 298 K, A1g mode, Raman).", "Measured: highest zone-centre phonon 360.6 cm⁻¹ (β, single crystal, 298 K, A1g, highest Raman-active mode, Raman scattering).", "Measured: highest zone-centre phonon 359.9 cm⁻¹ (β, 298 K, A1g mode, Raman).", "Measured: standard entropy 57.7 J/(mol K) (298.15 K).", "Measured: standard entropy 28.55 J/(K·mol of atoms) (298 K, low-temperature calorimetry).", "Measured: standard entropy 57.74 J/(mol K), or 28.87 J/(K·mol of atoms) (298 K)."], "ground_state": {"method": "r²SCAN+rVV10", "program": "dft", "energy_above_hull_meV_per_atom": 0, "magnetic_order": "none"}, "notes_on_the_results": {"notes": ["The optical frequencies at Γ are without the shift of the longitudinal modes, which takes none above the highest.", "The zone's boundary is listed only where a wave doubles the cell. The softest mode there has 69% of its kinetic energy on Ga and 31% on S, and moves the atoms mostly perpendicular to c.", "The displacements are rough, since they rest on long waves that slide layers, chains or molecules past one another."]}, "run_times": {"this_property": ["r²SCAN+rVV10 single point (8 atoms, 216 k-points): 12 s on 4 vCPUs (AMD EPYC).", "r²SCAN+rVV10 single point, 23 runs: from 10 s (8 atoms, 216 k-points) to 77 s (48 atoms, 36 k-points) on 16 vCPUs (AMD EPYC), summing to 13 min.", "r²SCAN DFPT permittivity and Born charges with their ground state (8 atoms, 128 k-points, further k-points of its own for the field's response): 23 s on 16 vCPUs (AMD EPYC).", "phonopy, phonon spectrum and thermal properties from given force constants (8 atoms): 3 s on 4 vCPUs (AMD EPYC).", "phonopy, phonon density of states from given force constants (8 atoms): 3 s on 4 vCPUs (AMD EPYC).", "phonopy, phonon dispersion from given force constants (8 atoms): 2 s on 4 vCPUs (AMD EPYC).", "Together these used 3.5 vCPU-hours."]}}